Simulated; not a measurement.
{"material": "amorphous Si₁O₁.₇₁N₀.₁₉ on Ge", "family": "amorphous insulators on silicon, germanium and other cubic channels", "design": {"channel": "Ge", "host": "Si", "guest": null, "share": 0.4, "nitrogen": 0.1}, "what": "one periodic stack of amorphous Si₁O₁.₇₁N₀.₁₉ and Ge(001), with two interfaces", "formula": "Ge88N12O98Si50", "method": "A stack is periodic, with two abrupt interfaces on Ge(001), and has no native oxide, interlayer, hydrogen or fixed charge. The insulator has just enough extra anions to take the electrons of the faces' cut bonds. The insulator was melted and quenched between the faces by the learned potential PET-MAD, with every mass set to 25 u, under restraints that keep the channel whole, its back bonds free of anions, the anions apart and the film unpolarised. Then r²SCAN relaxed it for up to about eight steps at one k-point, with the channel's inner planes held, and lined up the two sides by the potentials at their atoms. The insulator's edges are medians over 6 cells of the glass alone, which PET-MAD quenched and r²SCAN relaxed. They are from PBE0 with 1/ε∞ of exact exchange, in one snapshot of PET-MAD's zero-point and 300 K vibrations. The channel's edges are HSE06's at r²SCAN's lattice, with the valence edge raised as spin–orbit coupling raises r²SCAN's. The code is our DFT code, but for the channel's lattice and spin–orbit shift and the glass's ε∞, which are VASP's.", "check_against_measurements": {"summary": "This method failed its check, against internal photoemission from one group on 12 channels and photoemission from seven groups on silicon. Between channels, a change in the insulator's conduction edge over the channel's valence edge was 0.68 eV off (root mean square), where 0.5 was allowed and predicting no change gives 0.70. A change of insulator was 0.69 eV off for electrons, against 0.64, and 0.87 for holes, against 0.92. Without silica, both were about twice as far off as predicting no change. Against internal photoemission, the conduction edges of insulators other than silica lay 0.5 eV too low on silicon, on average, and 0.5 eV too high on germanium. Barriers for holes were 0.7 eV too high on average, and Al₂O₃'s and HfO₂'s on silicon 0.9 to 2.3 eV too high. Nine of the alloy channels weren't compared, SiGe among them. The channel's gap, which the barrier for electrons subtracts, is unchecked, as are the density, the permittivity and the bonds.", "properties": {}}, "caveats": ["The potential feels no long-range field, and it sets where the ions near the interface end up, and so the interface's dipole. Melting eight pairs again in r²SCAN moved their mean barriers by up to 0.7 eV, and the standard errors leave that out.", "A stack has a gap if r²SCAN gives it over 0.3 eV at its one k-point. The others are averaged in, and the mean is unsound if they are the majority.", "By our own rule, a cell is partly crystallised if its cations' strongest Bragg peak is over half a perfect crystal's. Glassy ones have 0.15 to 0.4 of it, and some lie between.", "The hybrid's gaps of these glasses can miss those of real films by about 2 eV either way. Silica's is 9.9 eV against a measured 8.9 (Afanas'ev and Stesmans, 2000)."], "this_stack": {"electron_barrier_ev": null, "hole_barrier_ev": null, "r2scan_gap_at_one_k_point_ev": 0.035}, "mean_of_all_stacks": {"electron_barrier_ev": null, "hole_barrier_ev": null, "percent_with_a_gap": 40.0}, "partly_crystallised": false, "strongest_bragg_peak_of_the_cations": 0.168, "mean_atom_of_the_channel_faces": {"bonds_to_insulator_anions": 1.938, "bonds_to_insulator_cations": 0.062, "bonds_along_the_face": 0.0, "share_with_under_four_bonds": 0.188}, "largest_force_left_ev_angstrom": 0.075, "quench_ps": 13.8, "structure_from_learned_potential": {"lattice_angstrom": [[11.361, 0.0, 0.0], [0.0, 11.361, 0.0], [0.0, 0.0, 33.817]], "sites_fractional": [["Ge", 0.0282, 0.0484, 0.4263], ["Ge", 0.2462, 0.261, 0.4289], ["Ge", 0.0266, 0.538, 0.4194], ["Ge", 0.259, 0.7521, 0.4168], ["Ge", 0.4743, 0.9785, 0.404], ["Ge", 0.7313, 0.2416, 0.4239], ["Ge", 0.5209, 0.5281, 0.419], ["Ge", 0.7477, 0.7346, 0.434], ["Ge", 0.13, 0.3824, 0.3795], ["Ge", 0.3657, 0.1458, 0.3775], ["Ge", 0.1219, 0.8862, 0.3826], ["Ge", 0.3821, 0.6308, 0.3742], ["Ge", 0.6181, 0.3726, 0.3789], ["Ge", 0.8755, 0.1328, 0.3807], ["Ge", 0.6451, 0.8665, 0.3797], ["Ge", 0.8699, 0.6315, 0.3787], ["Ge", 0.0028, 0.2554, 0.3378], ["Ge", 0.2486, 0.0042, 0.3376], ["Ge", 0.9999, 0.7555, 0.3385], ["Ge", 0.2542, 0.5011, 0.336], ["Ge", 0.4998, 0.2523, 0.3353], ["Ge", 0.7552, 0.0037, 0.3375], ["Ge", 0.5087, 0.756, 0.3353], ["Ge", 0.7508, 0.4978, 0.3378], ["Ge", 0.125, 0.125, 0.294], ["Ge", 0.375, 0.375, 0.294], ["Ge", 0.125, 0.625, 0.294], ["Ge", 0.375, 0.875, 0.294], ["Ge", 0.625, 0.125, 0.294], ["Ge", 0.875, 0.375, 0.294], ["Ge", 0.625, 0.625, 0.294], ["Ge", 0.875, 0.875, 0.294], ["Ge", 0.0, 0.0, 0.252], ["Ge", 0.25, 0.25, 0.252], ["Ge", 0.0, 0.5, 0.252], ["Ge", 0.25, 0.75, 0.252], ["Ge", 0.5, 0.0, 0.252], ["Ge", 0.75, 0.25, 0.252], ["Ge", 0.5, 0.5, 0.252], ["Ge", 0.75, 0.75, 0.252], ["Ge", 0.125, 0.375, 0.21], ["Ge", 0.375, 0.125, 0.21], ["Ge", 0.125, 0.875, 0.21], ["Ge", 0.375, 0.625, 0.21], ["Ge", 0.625, 0.375, 0.21], ["Ge", 0.875, 0.125, 0.21], ["Ge", 0.625, 0.875, 0.21], ["Ge", 0.875, 0.625, 0.21], ["Ge", 0.0, 0.25, 0.168], ["Ge", 0.25, 0.0, 0.168], ["Ge", 0.0, 0.75, 0.168], ["Ge", 0.25, 0.5, 0.168], ["Ge", 0.5, 0.25, 0.168], ["Ge", 0.75, 0.0, 0.168], ["Ge", 0.5, 0.75, 0.168], ["Ge", 0.75, 0.5, 0.168], ["Ge", 0.125, 0.125, 0.126], ["Ge", 0.375, 0.375, 0.126], ["Ge", 0.125, 0.625, 0.126], ["Ge", 0.375, 0.875, 0.126], ["Ge", 0.625, 0.125, 0.126], ["Ge", 0.875, 0.375, 0.126], ["Ge", 0.625, 0.625, 0.126], ["Ge", 0.875, 0.875, 0.126], ["Ge", 0.0085, 0.9983, 0.0783], ["Ge", 0.2517, 0.249, 0.0868], ["Ge", 0.9963, 0.506, 0.0831], ["Ge", 0.2522, 0.7478, 0.082], ["Ge", 0.4919, 0.0063, 0.0847], ["Ge", 0.749, 0.2505, 0.0833], ["Ge", 0.5054, 0.4962, 0.0857], ["Ge", 0.7405, 0.7638, 0.0853], ["Ge", 0.1333, 0.3781, 0.0454], ["Ge", 0.3514, 0.1108, 0.0429], ["Ge", 0.158, 0.8852, 0.0342], ["Ge", 0.3832, 0.616, 0.0441], ["Ge", 0.6318, 0.3834, 0.0416], ["Ge", 0.8421, 0.1079, 0.0378], ["Ge", 0.6135, 0.8839, 0.0415], ["Ge", 0.8691, 0.647, 0.0456], ["Ge", 0.0209, 0.2057, 0.025], ["Ge", 0.3196, 0.9145, 0.9752], ["Ge", 0.9983, 0.7677, 0.0022], ["Ge", 0.2896, 0.4666, 0.0012], ["Ge", 0.4828, 0.2551, 0.0121], ["Ge", 0.6742, 0.0351, 0.9888], ["Ge", 0.5118, 0.7333, 0.0021], ["Ge", 0.7345, 0.5414, 0.0005], ["Si", 0.6103, 0.9669, 0.5715], ["O", 0.0827, 0.4661, 0.776], ["O", 0.5843, 0.2886, 0.671], ["O", 0.3894, 0.3556, 0.9846], ["O", 0.8302, 0.0246, 0.7397], ["Si", 0.8963, 0.4004, 0.4813], ["O", 0.2875, 0.7872, 0.5883], ["O", 0.4967, 0.1585, 0.8976], ["O", 0.0315, 0.1247, 0.5467], ["O", 0.5463, 0.2746, 0.5936], ["O", 0.9506, 0.2757, 0.4971], ["O", 0.6558, 0.4618, 0.5684], ["O", 0.3719, 0.5662, 0.7469], ["O", 0.2, 0.8973, 0.9388], ["O", 0.8318, 0.5018, 0.9602], ["O", 0.3116, 0.7113, 0.4628], ["O", 0.5117, 0.4485, 0.7937], ["O", 0.2139, 0.3863, 0.8919], ["O", 0.4218, 0.0174, 0.727], ["O", 0.1946, 0.1693, 0.6858], ["O", 0.6333, 0.6271, 0.4313], ["O", 0.8976, 0.7053, 0.6423], ["O", 0.3763, 0.0411, 0.9498], ["Si", 0.5382, 0.9459, 0.8202], ["O", 0.9676, 0.0435, 0.4744], ["O", 0.0295, 0.5175, 0.911], ["Si", 0.426, 0.1577, 0.856], ["O", 0.7342, 0.1158, 0.8859], ["O", 0.508, 0.8942, 0.668], ["Si", 0.8078, 0.4665, 0.7477], ["N", 0.6219, 0.9828, 0.9382], ["Si", 0.935, 0.5814, 0.9402], ["O", 0.88, 0.1052, 0.6677], ["O", 0.873, 0.5649, 0.5806], ["Si", 0.626, 0.9731, 0.6591], ["N", 0.0597, 0.5295, 0.6287], ["Si", 0.5706, 0.3539, 0.5547], ["Si", 0.5457, 0.0769, 0.7387], ["O", 0.1481, 0.1404, 0.4367], ["N", 0.3268, 0.2922, 0.4706], ["O", 0.6784, 0.285, 0.8135], ["O", 0.154, 0.4988, 0.7029], ["O", 0.9537, 0.9974, 0.6057], ["Si", 0.7541, 0.9514, 0.7712], ["Si", 0.7096, 0.6956, 0.7405], ["Si", 0.5076, 0.087, 0.9389], ["O", 0.8572, 0.2988, 0.8616], ["O", 0.1304, 0.652, 0.414], ["Si", 0.143, 0.4465, 0.928], ["Si", 0.4163, 0.7417, 0.5742], ["O", 0.3932, 0.7867, 0.7245], ["O", 0.9484, 0.0817, 0.8654], ["O", 0.7355, 0.8921, 0.5672], ["O", 0.0755, 0.134, 0.9808], ["O", 0.1681, 0.1081, 0.6102], ["O", 0.6863, 0.7091, 0.6163], ["O", 0.624, 0.6382, 0.9808], ["O", 0.111, 0.1845, 0.9027], ["O", 0.6235, 0.9291, 0.8583], ["O", 0.4661, 0.8235, 0.8172], ["Si", 0.9667, 0.6325, 0.6085], ["Si", 0.1475, 0.9327, 0.7736], ["O", 0.0799, 0.3459, 0.9556], ["O", 0.7068, 0.6676, 0.5402], ["Si", 0.072, 0.0397, 0.5825], ["O", 0.6686, 0.1438, 0.4609], ["O", 0.1184, 0.2905, 0.8292], ["O", 0.6446, 0.2768, 0.5231], ["O", 0.8872, 0.172, 0.7995], ["O", 0.3741, 0.2064, 0.64], ["Si", 0.1704, 0.3631, 0.7914], ["Si", 0.8739, 0.1365, 0.714], ["O", 0.1972, 0.0542, 0.7551], ["Si", 0.4854, 0.2967, 0.636], ["O", 0.3519, 0.6348, 0.8195], ["N", 0.2538, 0.9129, 0.6773], ["O", 0.0249, 0.6395, 0.9728], ["O", 0.4014, 0.6811, 0.5314], ["O", 0.4626, 0.257, 0.8258], ["O", 0.0046, 0.1709, 0.7293], ["O", 0.8091, 0.1125, 0.5237], ["O", 0.4383, 0.4295, 0.6365], ["O", 0.5733, 0.6748, 0.7509], ["N", 0.6099, 0.9972, 0.7783], ["N", 0.4115, 0.7922, 0.9673], ["Si", 0.5518, 0.3088, 0.7933], ["O", 0.6768, 0.424, 0.7313], ["Si", 0.2304, 0.1988, 0.6408], ["Si", 0.9324, 0.0481, 0.8192], ["Si", 0.1833, 0.2618, 0.8708], ["O", 0.8035, 0.3611, 0.446], ["O", 0.7856, 0.5992, 0.7635], ["Si", 0.1759, 0.8406, 0.8978], ["O", 0.2421, 0.8522, 0.798], ["N", 0.7651, 0.9031, 0.656], ["O", 0.0505, 0.9818, 0.8054], ["O", 0.007, 0.913, 0.674], ["O", 0.8532, 0.3998, 0.788], ["N", 0.5704, 0.1623, 0.9782], ["Si", 0.4561, 0.6611, 0.7244], ["Si", 0.668, 0.765, 0.5726], ["O", 0.1314, 0.9276, 0.5611], ["O", 0.113, 0.7124, 0.679], ["N", 0.5522, 0.2287, 0.7488], ["N", 0.0021, 0.4915, 0.4671], ["Si", 0.6776, 0.1458, 0.5099], ["O", 0.2745, 0.7963, 0.8691], ["Si", 0.3865, 0.5202, 0.7918], ["O", 0.8734, 0.686, 0.915], ["O", 0.8244, 0.9573, 0.813], ["Si", 0.3863, 0.9057, 0.6966], ["O", 0.7788, 0.2399, 0.7179], ["O", 0.8151, 0.4678, 0.5137], ["Si", 0.0645, 0.3886, 0.6088], ["O", 0.9366, 0.86, 0.9636], ["O", 0.2895, 0.1745, 0.864], ["Si", 0.4207, 0.5676, 0.6422], ["O", 0.1741, 0.7178, 0.5247], ["O", 0.0498, 0.7297, 0.5876], ["Si", 0.9434, 0.1393, 0.51], ["Si", 0.8614, 0.1773, 0.8866], ["Si", 0.3344, 0.7757, 0.8233], ["O", 0.4793, 0.4805, 0.4656], ["O", 0.4889, 0.6116, 0.6813], ["Si", 0.0434, 0.4753, 0.7304], ["Si", 0.1279, 0.8516, 0.6906], ["Si", 0.3782, 0.4133, 0.4923], ["O", 0.1801, 0.3316, 0.6316], ["O", 0.6059, 0.0318, 0.6149], ["N", 0.9134, 0.4637, 0.7136], ["O", 0.6266, 0.0624, 0.6978], ["O", 0.3709, 0.8896, 0.4242], ["O", 0.233, 0.5191, 0.9555], ["O", 0.8179, 0.903, 0.8992], ["Si", 0.9159, 0.8211, 0.9178], ["O", 0.2837, 0.5927, 0.6478], ["N", 0.5317, 0.8361, 0.5706], ["Si", 0.9022, 0.9745, 0.6497], ["O", 0.4352, 0.0347, 0.8333], ["O", 0.7255, 0.691, 0.6932], ["O", 0.9038, 0.2012, 0.9318], ["Si", 0.1603, 0.7899, 0.5658], ["O", 0.2904, 0.4235, 0.8051], ["Si", 0.2866, 0.6522, 0.5048], ["Si", 0.7642, 0.5387, 0.5506], ["Si", 0.8196, 0.2906, 0.8148], ["O", 0.275, 0.5106, 0.502], ["Si", 0.6992, 0.9792, 0.8947], ["Si", 0.0427, 0.2134, 0.9426], ["Si", 0.1533, 0.5855, 0.664], ["Si", 0.1471, 0.1639, 0.7299], ["O", 0.5921, 0.0546, 0.534], ["O", 0.4469, 0.3894, 0.5344], ["O", 0.4613, 0.6384, 0.6037], ["O", 0.7544, 0.8188, 0.757], ["O", 0.1918, 0.2798, 0.7537], ["O", 0.0394, 0.8255, 0.8902], ["Si", 0.6464, 0.2934, 0.714], ["O", 0.0981, 0.8509, 0.7391], ["Si", 0.7681, 0.7514, 0.6528]]}, "structure_after_r2scan": {"lattice_angstrom": [[11.361, 0.0, 0.0], [0.0, 11.361, 0.0], [0.0, 0.0, 33.817]], "sites_fractional": [["Ge", 0.0227, 0.0373, 0.4245], ["Ge", 0.2452, 0.2465, 0.4286], ["Ge", 0.0268, 0.5337, 0.4214], ["Ge", 0.2594, 0.7454, 0.4157], ["Ge", 0.4753, 0.9698, 0.4047], ["Ge", 0.7321, 0.2314, 0.4225], ["Ge", 0.5181, 0.5184, 0.4191], ["Ge", 0.7398, 0.7244, 0.4387], ["Ge", 0.1292, 0.3752, 0.3797], ["Ge", 0.3686, 0.1399, 0.3769], ["Ge", 0.1202, 0.8806, 0.3807], ["Ge", 0.3822, 0.6225, 0.3733], ["Ge", 0.6203, 0.3686, 0.3784], ["Ge", 0.8728, 0.1247, 0.3788], ["Ge", 0.6489, 0.855, 0.3799], ["Ge", 0.8654, 0.6331, 0.3793], ["Ge", 0.0003, 0.2523, 0.3376], ["Ge", 0.2473, 0.0023, 0.3374], ["Ge", 0.998, 0.751, 0.3377], ["Ge", 0.2497, 0.4976, 0.3357], ["Ge", 0.4993, 0.2513, 0.3348], ["Ge", 0.7501, 0.9978, 0.3367], ["Ge", 0.5062, 0.7537, 0.3356], ["Ge", 0.7511, 0.4978, 0.3379], ["Ge", 0.125, 0.125, 0.294], ["Ge", 0.375, 0.375, 0.294], ["Ge", 0.125, 0.625, 0.294], ["Ge", 0.375, 0.875, 0.294], ["Ge", 0.625, 0.125, 0.294], ["Ge", 0.875, 0.375, 0.294], ["Ge", 0.625, 0.625, 0.294], ["Ge", 0.875, 0.875, 0.294], ["Ge", 0.0, 0.0, 0.252], ["Ge", 0.25, 0.25, 0.252], ["Ge", 0.0, 0.5, 0.252], ["Ge", 0.25, 0.75, 0.252], ["Ge", 0.5, 0.0, 0.252], ["Ge", 0.75, 0.25, 0.252], ["Ge", 0.5, 0.5, 0.252], ["Ge", 0.75, 0.75, 0.252], ["Ge", 0.125, 0.375, 0.21], ["Ge", 0.375, 0.125, 0.21], ["Ge", 0.125, 0.875, 0.21], ["Ge", 0.375, 0.625, 0.21], ["Ge", 0.625, 0.375, 0.21], ["Ge", 0.875, 0.125, 0.21], ["Ge", 0.625, 0.875, 0.21], ["Ge", 0.875, 0.625, 0.21], ["Ge", 0.0, 0.25, 0.168], ["Ge", 0.25, 0.0, 0.168], ["Ge", 0.0, 0.75, 0.168], ["Ge", 0.25, 0.5, 0.168], ["Ge", 0.5, 0.25, 0.168], ["Ge", 0.75, 0.0, 0.168], ["Ge", 0.5, 0.75, 0.168], ["Ge", 0.75, 0.5, 0.168], ["Ge", 0.125, 0.125, 0.126], ["Ge", 0.375, 0.375, 0.126], ["Ge", 0.125, 0.625, 0.126], ["Ge", 0.375, 0.875, 0.126], ["Ge", 0.625, 0.125, 0.126], ["Ge", 0.875, 0.375, 0.126], ["Ge", 0.625, 0.625, 0.126], ["Ge", 0.875, 0.875, 0.126], ["Ge", 0.0083, 0.9965, 0.0781], ["Ge", 0.2513, 0.2484, 0.0871], ["Ge", 0.9964, 0.5049, 0.0832], ["Ge", 0.2527, 0.746, 0.0816], ["Ge", 0.4902, 0.0067, 0.0841], ["Ge", 0.7508, 0.2474, 0.0838], ["Ge", 0.5073, 0.4922, 0.0856], ["Ge", 0.7415, 0.7616, 0.0851], ["Ge", 0.1304, 0.3739, 0.0445], ["Ge", 0.3406, 0.1039, 0.043], ["Ge", 0.158, 0.8787, 0.0317], ["Ge", 0.3796, 0.6077, 0.0438], ["Ge", 0.6267, 0.3706, 0.041], ["Ge", 0.8398, 0.1037, 0.0368], ["Ge", 0.6045, 0.8723, 0.0411], ["Ge", 0.8651, 0.64, 0.0449], ["Ge", 0.015, 0.2049, 0.022], ["Ge", 0.3066, 0.879, 0.9714], ["Ge", 0.994, 0.7579, 0.0012], ["Ge", 0.2863, 0.4562, 0.0003], ["Ge", 0.4756, 0.2422, 0.0116], ["Ge", 0.6605, 0.0188, 0.9878], ["Ge", 0.5082, 0.7178, 0.9998], ["Ge", 0.7316, 0.5286, 0.0017], ["Si", 0.6066, 0.9442, 0.5685], ["O", 0.0815, 0.458, 0.7733], ["O", 0.5712, 0.2643, 0.6685], ["O", 0.3857, 0.3457, 0.984], ["O", 0.8145, 0.9944, 0.7369], ["Si", 0.8976, 0.3864, 0.4802], ["O", 0.2823, 0.7677, 0.5849], ["O", 0.4701, 0.1251, 0.897], ["O", 0.0281, 0.1078, 0.5456], ["O", 0.5371, 0.252, 0.5908], ["O", 0.9574, 0.2641, 0.4953], ["O", 0.6509, 0.4388, 0.5669], ["O", 0.3705, 0.5288, 0.7416], ["O", 0.1963, 0.8635, 0.9323], ["O", 0.8315, 0.4815, 0.9629], ["O", 0.3171, 0.7025, 0.461], ["O", 0.5077, 0.4161, 0.791], ["O", 0.2045, 0.3706, 0.8901], ["O", 0.4123, 0.9852, 0.725], ["O", 0.1931, 0.1413, 0.6855], ["O", 0.6251, 0.6188, 0.4349], ["O", 0.8913, 0.6833, 0.6385], ["O", 0.3625, 0.0162, 0.9542], ["Si", 0.5233, 0.92, 0.8186], ["O", 0.9629, 0.0347, 0.4727], ["O", 0.0229, 0.5042, 0.911], ["Si", 0.4125, 0.1308, 0.8533], ["O", 0.7236, 0.0925, 0.8862], ["O", 0.4975, 0.8661, 0.6644], ["Si", 0.8068, 0.4348, 0.744], ["N", 0.6063, 0.9607, 0.9379], ["Si", 0.9298, 0.5645, 0.9416], ["O", 0.863, 0.0754, 0.6637], ["O", 0.8697, 0.5417, 0.5772], ["Si", 0.6159, 0.9453, 0.6561], ["N", 0.0515, 0.5059, 0.627], ["Si", 0.5606, 0.3356, 0.5529], ["Si", 0.5359, 0.047, 0.7363], ["O", 0.1462, 0.1257, 0.4308], ["N", 0.3141, 0.2734, 0.4728], ["O", 0.681, 0.252, 0.8069], ["O", 0.1521, 0.472, 0.6995], ["O", 0.9419, 0.9727, 0.6016], ["Si", 0.7423, 0.9216, 0.7696], ["Si", 0.7054, 0.665, 0.7377], ["Si", 0.4904, 0.0623, 0.9393], ["O", 0.8505, 0.2695, 0.8587], ["O", 0.1271, 0.6495, 0.4154], ["Si", 0.1358, 0.4302, 0.9269], ["Si", 0.4112, 0.7206, 0.5715], ["O", 0.387, 0.7525, 0.7205], ["O", 0.9378, 0.0517, 0.8646], ["O", 0.7312, 0.8683, 0.5639], ["O", 0.0706, 0.1216, 0.9802], ["O", 0.1564, 0.0805, 0.6101], ["O", 0.6799, 0.6816, 0.6126], ["O", 0.6244, 0.6254, 0.9805], ["O", 0.1069, 0.166, 0.9004], ["O", 0.6079, 0.9107, 0.8572], ["O", 0.4551, 0.7946, 0.8165], ["Si", 0.9622, 0.6093, 0.6056], ["Si", 0.1379, 0.9078, 0.7716], ["O", 0.0714, 0.3278, 0.9532], ["O", 0.7012, 0.6442, 0.5369], ["Si", 0.0625, 0.017, 0.5805], ["O", 0.671, 0.1299, 0.4586], ["O", 0.1007, 0.2816, 0.8279], ["O", 0.6263, 0.2592, 0.5192], ["O", 0.8914, 0.1423, 0.797], ["O", 0.3627, 0.1828, 0.6365], ["Si", 0.1562, 0.3452, 0.789], ["Si", 0.859, 0.1034, 0.7102], ["O", 0.1856, 0.0333, 0.7551], ["Si", 0.4742, 0.2729, 0.6331], ["O", 0.3441, 0.603, 0.8128], ["N", 0.2445, 0.8833, 0.6762], ["O", 0.021, 0.6263, 0.9729], ["O", 0.397, 0.6588, 0.5289], ["O", 0.4732, 0.2257, 0.8263], ["O", 0.9917, 0.1319, 0.7236], ["O", 0.8061, 0.1098, 0.5227], ["O", 0.4246, 0.4049, 0.6322], ["O", 0.5687, 0.6418, 0.7473], ["N", 0.5978, 0.9676, 0.7765], ["N", 0.4079, 0.7644, 0.9625], ["Si", 0.5501, 0.277, 0.7908], ["O", 0.6733, 0.3944, 0.7286], ["Si", 0.2197, 0.173, 0.64], ["Si", 0.9257, 0.0174, 0.8182], ["Si", 0.1723, 0.248, 0.8679], ["O", 0.8141, 0.3478, 0.4426], ["O", 0.7847, 0.5684, 0.7592], ["Si", 0.1602, 0.8056, 0.8927], ["O", 0.2372, 0.8227, 0.7915], ["N", 0.7545, 0.8746, 0.6526], ["O", 0.0441, 0.948, 0.8058], ["O", 0.9986, 0.8879, 0.669], ["O", 0.8553, 0.3697, 0.7845], ["N", 0.5559, 0.1431, 0.9771], ["Si", 0.4527, 0.6277, 0.7204], ["Si", 0.6625, 0.7418, 0.5694], ["O", 0.1222, 0.9065, 0.5582], ["O", 0.1039, 0.6864, 0.6781], ["N", 0.5421, 0.1991, 0.7459], ["N", 0.9997, 0.4864, 0.4688], ["Si", 0.6732, 0.131, 0.5078], ["O", 0.2518, 0.7567, 0.8623], ["Si", 0.3824, 0.4858, 0.7869], ["O", 0.8596, 0.6656, 0.9177], ["O", 0.8149, 0.931, 0.8109], ["Si", 0.3793, 0.8746, 0.6944], ["O", 0.7677, 0.2095, 0.7143], ["O", 0.8064, 0.4446, 0.5113], ["Si", 0.0423, 0.3602, 0.6124], ["O", 0.9318, 0.8465, 0.9614], ["O", 0.2773, 0.1651, 0.8556], ["Si", 0.4125, 0.5435, 0.6384], ["O", 0.17, 0.7034, 0.5205], ["O", 0.0483, 0.7036, 0.5847], ["Si", 0.9413, 0.1289, 0.5089], ["Si", 0.8525, 0.1504, 0.885], ["Si", 0.3235, 0.743, 0.8183], ["O", 0.474, 0.4557, 0.4632], ["O", 0.4858, 0.5827, 0.6768], ["Si", 0.042, 0.4479, 0.7274], ["Si", 0.1147, 0.8266, 0.6886], ["Si", 0.3709, 0.3978, 0.4913], ["O", 0.1626, 0.3029, 0.6317], ["O", 0.5987, 0.0074, 0.6121], ["N", 0.9133, 0.4288, 0.71], ["O", 0.6148, 0.0334, 0.695], ["O", 0.3613, 0.8842, 0.4199], ["O", 0.227, 0.5023, 0.9541], ["O", 0.8006, 0.8775, 0.8981], ["Si", 0.902, 0.8006, 0.917], ["O", 0.2762, 0.5737, 0.6443], ["N", 0.5271, 0.8141, 0.5673], ["Si", 0.8903, 0.9466, 0.6455], ["O", 0.4163, 0.0072, 0.8304], ["O", 0.7209, 0.6631, 0.6903], ["O", 0.8992, 0.1773, 0.9297], ["Si", 0.155, 0.7698, 0.5626], ["O", 0.287, 0.3868, 0.7996], ["Si", 0.2835, 0.6379, 0.5015], ["Si", 0.7579, 0.5159, 0.5486], ["Si", 0.8208, 0.2605, 0.8113], ["O", 0.268, 0.4975, 0.4965], ["Si", 0.6834, 0.9566, 0.8944], ["Si", 0.0375, 0.194, 0.9404], ["Si", 0.1475, 0.5618, 0.6618], ["Si", 0.1321, 0.1373, 0.7279], ["O", 0.5929, 0.033, 0.5308], ["O", 0.4375, 0.3801, 0.534], ["O", 0.4546, 0.6158, 0.6004], ["O", 0.7446, 0.788, 0.7561], ["O", 0.1571, 0.2613, 0.7506], ["O", 0.0221, 0.7992, 0.8876], ["Si", 0.6362, 0.2654, 0.7112], ["O", 0.0805, 0.834, 0.7363], ["Si", 0.7599, 0.7238, 0.6496]]}, "definitions": "The barrier for holes is the channel's valence edge less the insulator's, and that for electrons is the insulator's conduction edge less the channel's. By our own rule, the glass's valence edge passes over one filled level for every 20 anions, which in oxides usually puts it 0.2 to 0.7 eV under the highest, and with nitrogen can put it further. Its conduction edge passes over up to as many empty levels that are spread over fewer than ten atoms.", "notes_on_the_results": {"why_null": "Most of this design's stacks have no gap, so charge can cross their interfaces and pin the line-up. The mean barriers are left null, as are those of each stack with no gap."}, "run_times": ["r²SCAN and HSE06 on the channel's crystal in our DFT code (8 atoms): 44 s on 16 vCPUs (Intel Xeon).", "melt, quench and vibrations of the glass with PET-MAD, 6 runs (119 atoms): 1,652 to 2,579 s each on 4 vCPUs (AMD EPYC).", "r²SCAN relaxation of the glass in our DFT code, 6 runs (119 atoms): 101 to 241 s each on 16 vCPUs (AMD EPYC, Intel Xeon).", "levels of the glass in our DFT code, once with HSE06 and twice with dielectric-dependent PBE0, 6 runs (119 atoms): 208 to 285 s each on 16 vCPUs (AMD EPYC).", "melt and quench of the insulator on the channel with PET-MAD, 10 runs (248 atoms): 564 to 1,825 s each on 16 vCPUs (AMD EPYC, Intel Xeon).", "r²SCAN relaxation of the stack in our DFT code, 10 runs (248 atoms): 279 to 970 s each on 16 vCPUs (AMD EPYC, Intel Xeon)."]}